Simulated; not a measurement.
{"formula": "NbRhPdAu", "space_group": "I-4m2", "property": "Bader charges", "method": {"name": "r²SCAN, with Bader's analysis of the density", "program": "our DFT code", "known_error": "In our tests on over 100 crystals, our DFT code's and VASP's mean charges of an element differed by 0.01 e in the median, and by about 0.3 e at most, in perchlorates, where our DFT code's match a calculation with all the electrons."}, "notes": ["A Bader charge is not an oxidation state: in a salt it's usually smaller, and in an alloy it also counts how the atoms share the space.", "Our own script averages the atoms' charges, and gives any maximum of the density on a bond between two like atoms of a non-metal or metalloid to those atoms.", "Electrons between the atoms, as in an electride, count as an atom's unless the density has a maximum there.", "The values leave out spin–orbit coupling."], "structure": {"cell": {"a": 4.02, "c": 7.732}, "sites": [["Nb", "2a", 0, 0, 0], ["Rh", "2c", 0, 0.5, 0.25], ["Pd", "2d", 0, 0.5, 0.75], ["Au", "2b", 0, 0, 0.5]], "relaxed_in": "r²SCAN", "starting_structure": "a calculated one from the Alexandria database"}, "values": {"mean_charges_e": {"Nb": 1.51, "Rh": -0.45, "Pd": -0.41, "Au": -0.65}, "mean_basin_volumes_Å3": {"Nb": 12.8, "Rh": 16.2, "Pd": 15.7, "Au": 17.9}}, "ground_state": {"method": "r²SCAN", "program": "our DFT code", "energy_above_hull_meV_per_atom": 30, "magnetic_order": "none"}, "run_times": {"this_property": ["Our DFT code, r²SCAN single point with Bader charges (4 atoms, 3,456 k-points): 32 s on 4 vCPUs (AMD EPYC)."]}}